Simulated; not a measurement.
{"formula": "Y2PdAu", "space_group": "P2_1/m", "property": "orbital make-up of the electronic states", "method": {"name": "r²SCAN, with Löwdin's projections of the states", "program": "our DFT code", "known_error": "In our tests on 61 crystals, our DFT code and VASP agreed within 0.05 eV on a centre and 1 point on a share nine times in ten, but another choice of orbitals often changes a share by 10 to 60% of itself, and typically moves a centre by 0.1 eV, or by 0.3 for an early metal's d and 0.7 for a metal's p."}, "notes": ["Our DFT code projects the states on free atoms' orbitals, made orthogonal by Löwdin's method, and our own script averages over energy, so counts and shares are approximate.", "A shell's centre is the mean energy of the middle 80% of its filled states, over all its element's atoms, and its marks are the means around their 10% and 90% points. Its count includes its share of the bonds, so a formally empty shell has one too.", "Energies are from the Fermi level, and states are counted down to −12 eV, or −17 for Y 4d. A shell may have gaps between its marks, so its centre is a mean and needn't be a level. Weight in a distant band can pull a mark far out, and the centre too.", "Densities of states are of both spins, and are converged to about 5%, except beside narrow peaks and in dips. Those at the Fermi level are averaged over about 0.1 eV, so beside a steep edge they take in its tail.", "The rest of the states lies in shells that aren't named, such as most elements' outer s, or in no orbital, as between the atoms. Most metals' empty p shells aren't projected on, so their neighbours' counts and shares take in part of that weight.", "The d shell of Y is wide enough to take in part of the neighbours' states, so its weight in the filled states and at the Fermi level can be too high.", "These states are calculated without spin–orbit coupling, which would split Au 5d."], "caution": "The crystal's structure or ground state is in some doubt; see the notes after the results.", "structure": {"cell": {"a": 5.649, "b": 4.608, "c": 7.552, "beta": 109.77}, "sites": [["Y", "2e", 0.2204, 0.25, 0.4319], ["Y", "2e", 0.2284, 0.25, 0.9299], ["Pd", "2e", 0.6705, 0.25, 0.2936], ["Au", "2e", 0.6705, 0.25, 0.7917]], "relaxed_in": "r²SCAN", "starting_structure": "a calculated one from the Alexandria database"}, "values": {"filled_shells": {"Y 4d": {"electrons_per_atom": 2.0, "centre_eV": -2.3, "lower_mark_eV": -5.5, "upper_mark_eV": -0.3}, "Pd 4d": {"electrons_per_atom": 9.3, "centre_eV": -3.28, "lower_mark_eV": -4.4, "upper_mark_eV": -2.7}, "Au 5d": {"electrons_per_atom": 9.5, "centre_eV": -5.38, "lower_mark_eV": -5.7, "upper_mark_eV": -4.3}}, "states_at_the_fermi_level_per_eV_per_atom": 0.55, "mean_states_per_eV_per_atom_in_ranges_from_the_fermi_level": {"−1.5 to 0 eV": 0.47, "−0.3 to 0 eV": 0.59, "0 to 0.3 eV": 0.67, "0 to 1.5 eV": 0.82}, "shares_at_the_fermi_level_percent": {"Y 4d": 67, "Pd 4d": 4, "Au 5d": 2, "the rest": 27}, "states_at_the_fermi_level_per_eV_per_atom_of_its_element": {"Y 4d": 0.74, "Pd 4d": 0.082, "Au 5d": 0.042}}, "ground_state": {"method": "r²SCAN", "program": "our DFT code", "energy_above_hull_meV_per_atom": 0, "magnetic_order": "none"}, "notes_on_the_results": {"notes": ["Within 1.5 eV of the Fermi level the density of states, per eV and atom and averaged over about 0.1 eV, is highest (1.07) at the upper end of that range. Within 1.5 eV of the Fermi level it is lowest (0.16) at the lower end of that range.", "The remaining notes are on the crystal's structure and ground state.", "Learned potentials relaxed some other structures of this formula and put them higher, and DFT didn't calculate them, so one may still be lower."]}, "run_times": {"this_property": ["Our DFT code, r²SCAN single point with density of states (8 atoms, 280 k-points, 1,820-point k-mesh for the density of states): 39 s on 16 vCPUs (AMD EPYC)."]}}